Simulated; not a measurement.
{"formula": "CaCO3", "space_group": "R-3c", "property": "the elastic constants, and the bulk, shear and Young's moduli", "method": {"name": "small strains, starting from the crystal as relaxed in r²SCAN+D4", "program": "our DFT code", "run_in": "r²SCAN+D4", "as_run": ["Our DFT code strained the relaxed crystal, in r²SCAN+D4."], "by_quantity": ["bulk modulus: r²SCAN+D4, Hill's mean"], "in_general": "The cell is strained slightly along each independent direction, its atoms are relaxed, and the elastic constants are read from the stresses, in the ground state's own method and magnetic order. The moduli are Hill's means for a dense polycrystal at 0 K. They say how a perfect crystal gives at first, and nothing of when it yields or breaks. Our DFT code, VASP or ABINIT gives the forces and stresses, and our own scripts fit the constants to them. Outside our DFT code they also relax the atoms, and they correct VASP's stress for its cutoff."}, "notes": ["Our DFT code strained the relaxed crystal, in r²SCAN+D4."], "caution": "Some of these results are doubtful; see the notes after them.", "structure": {"cell": {"a": 4.994, "c": 16.882}, "sites": [["Ca", "6b", 0, 0, 0], ["C", "6a", 0, 0, 0.25], ["O", "18e", 0.2574, 0, 0.25]], "relaxed_in": "r²SCAN+D4", "starting_structure": "a measured one from the Crystallography Open Database"}, "values": {"bulk_modulus_in_GPa": 85, "shear_modulus_in_GPa": 34, "Young's_modulus_in_GPa": 89}, "notes_on_the_results": {"notes": ["Elastic constants in GPa (atoms relaxed under strains of about 1%, x along a and y in the plane of a and b): C₁₁ = 162, C₁₂ = 67.3, C₁₃ = 62.3, C₃₃ = 90.6, C₄₄ = 36.8, C₁₄ = 22.3.", "A polycrystal, by Hill's mean: bulk modulus 84.7 GPa, shear modulus 33.8 GPa, Young's modulus 89.4 GPa, Poisson's ratio 0.32. The crystal is so anisotropic that the mean is only a rough guide, since Reuss's and Voigt's bounds put the shear modulus between 28.4 and 39.1 GPa.", "A scan of these strained cells with the program dftd4 found no sharp step in D4."]}, "run_times": {"this_calculation": ["Our DFT code, r²SCAN+D4 relaxation in a fixed cell for the elastic constants, 4 runs (10 atoms, 196 k-points, 5 steps): 10 to 17 s each on 16 vCPUs, summing to 51 s.", "Our DFT code, r²SCAN+D4 relaxation in a fixed cell for the elastic constants (10 atoms, 196 k-points, 2 steps): 8 s on 4 vCPUs (AMD EPYC).", "dftd4, D4 dispersion coefficients under strain (10 atoms): 1 s on 4 vCPUs (Intel Xeon).", "Together these used 14 vCPU-minutes."]}}